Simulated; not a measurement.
{"formula": "NpBrCl2", "space_group": "Cc", "property": "relaxed structure and formation energy", "method": {"name": "r²SCAN+rVV10", "program": "dft", "known_error": "On compounds of Pa to Cm in our tests, with or without rVV10, it missed over 50 measured formation enthalpies by 0.07 to 0.08 eV per atom and 147 volumes by 2.2% on average."}, "notes": ["A learned potential took the relaxation's first steps, and DFT finished it. No distortion of lower symmetry was looked for, except any that an order of spins or orbitals brings, so the crystal may be unstable against one.", "The values with spin–orbit coupling rest on a further run, with no atom moved and the spins started along c. All the others leave it out. With Pa to Cm we haven't tested the coupling's effect on the formation energy against measurement, and it can differ much between functionals and between programs.", "The hull is built from a list of measured and predicted phases of these elements, in the same method. Most of those were relaxed by a learned potential and then loosely by DFT, which in a few left the potential's cell as it was.", "In our tests the cohesive energies of Th to Cm missed by up to 1 eV per atom.", "A label such as Cl1 counts that element's sites, in the structure's order.", "The formation energy is relative to α-Np, solid Br₂ and Cl₂ molecules.", "Our list of phases has no other structure of this formula, so none was compared.", "A partly filled 5f shell has several states in r²SCAN, and a calculation can end in one that is up to 0.1 eV per atom above the lowest, with another gap and another ranking of the magnetic orders.", "The moments on neptunium are the spins alone, without the orbital moment, which opposes the spin and is usually as large or larger. The real moments on neptunium, and their order, may be quite different, or they may vanish.", "Neptunium has no stable isotope, so this crystal is radioactive.", "r²SCAN+rVV10 can choose the wrong magnetic order, or give one to a crystal that really has none."], "caution": "Some of these results are doubtful; see the notes after them.", "values": {"formation_energy_eV_per_atom": -2.214, "energy_above_hull_meV_per_atom": 125, "cohesive_energy_eV_per_atom": 4.47, "band_gap_eV": 1.58, "gap_is_direct": true, "least_direct_gap_eV": 1.58, "density_g_per_cm3": 4.89, "volume_Å3_per_atom": 32.94, "magnetic_order": "ferromagnetic", "kind_of_order_is_decided_in_this_method": false, "net_moment_μB_per_formula_unit": 4.0, "formation_energy_with_spin_orbit_eV_per_atom": -2.155, "band_gap_with_spin_orbit_eV": 1.5, "dimensions_of_bonding": 3, "is_polar": true, "nearest_neighbours_Å": {"Np–Cl": 2.72, "Np–Br": 2.9}, "neighbours": {"Np": "4 Cl at 2.72 to 2.75 Å and 2 Br at 2.90 and 2.91 Å [NpCl₄Br₂ octahedron, angles 83 to 101°]", "Br": "2 Np at 2.90 and 2.91 Å (94° apart)", "Cl1": "2 Np at 2.72 and 2.73 Å (176° apart)", "Cl2": "2 Np at 2.74 and 2.75 Å (101° apart)"}, "lowest_mixture_of_other_formulas": [{"formula": "NpCl3", "space_group": "P6_3/m", "share_of_atoms": 0.667, "formation_energy_eV_per_atom": -2.533, "structure_is_from": "the Materials Project"}, {"formula": "NpBr3", "space_group": "P6_3/m", "share_of_atoms": 0.333, "formation_energy_eV_per_atom": -1.952, "structure_is_from": "the Materials Project"}], "energy_above_that_mixture_meV_per_atom": 125}, "structure": {"cell": {"a": 6.547, "b": 11.716, "c": 7.306, "beta": 109.88}, "sites": [["Np", "4a", 0, 0.0917, 0], ["Br", "4a", 0.2655, 0.0838, 0.7531], ["Cl", "4a", 0.2644, 0.2461, 0.2493], ["Cl", "4a", 0.2681, 0.426, 0.7478]], "relaxed_in": "r²SCAN+rVV10", "before_relaxation": {"source": "a calculated one from the Alexandria database", "space_group": "Cc", "cell": {"a": 7.743, "b": 11.896, "c": 7.321, "beta": 116.95}, "sites": [["Np", "4a", 0, 0.0915, 0], ["Br", "4a", 0.2306, 0.0821, 0.782], ["Cl", "4a", 0.2431, 0.2518, 0.2528], ["Cl", "4a", 0.2944, 0.4318, 0.717]]}}, "notes_on_the_results": {"notes": ["The lowest orders that were compared lie within 1 meV per magnetic atom of each other, so in this method the crystal would order only below about 10 K, if at all, unless other pairs of spins couple more strongly.", "Through its 2 Br and 4 Cl, Np shares edges with 2 Np, and corners with 2 Np (Np–Cl–Np 176°).", "The magnetic order is undecided, since the lowest states are too close to rank with confidence.", "The gap depends on the order: in r²SCAN+rVV10 and on the same k-points, another state, with opposed spins and no net moment, has a gap that is 0.21 eV wider.", "The band gap is direct, at Γ. Both edges of the gap belong to the majority spin. r²SCAN puts the filled 5f levels of neptunium too high and the empty ones too low, so the real gap may be much wider than r²SCAN's, as it was by 1.5 to 2 eV in our tests of three dioxides."]}, "run_times": {"relaxation_and_ground_state": ["The learned potential PET-OMat, first guess at the structure, which DFT may not use (8 atoms): 9 s on 4 vCPUs (Intel Xeon).", "r²SCAN+rVV10 single point, 8 runs (spin-polarised): from 1.7 min (8 atoms, 24 k-points, light settings) to 7.7 min (16 atoms, 12 k-points, light settings) on 4 vCPUs (Intel Xeon), summing to 33 min.", "r²SCAN+rVV10 single point, 11 runs (spin-polarised): from 74 s (16 atoms, 12 k-points, light settings) to 7.6 min (16 atoms, 80 k-points) on 16 vCPUs (Intel Xeon), summing to 31 min.", "r²SCAN+rVV10 relaxation, 2 runs (8 atoms, 36 k-points, spin-polarised): 2.1 min (2 steps) and 11 min (18 steps) on 16 vCPUs (Intel Xeon).", "r²SCAN+rVV10 single point with band energies, 2 runs (8 atoms, 160 k-points, spin-polarised): 2.3 min (bands at 75 k-points) and 3.4 min (bands at 5 k-points) on 16 vCPUs (Intel Xeon).", "r²SCAN+rVV10 single point with band energies (8 atoms, 3×3×3 k-mesh, bands at 15 k-points, spin-polarised): 5.2 min on 4 vCPUs (Intel Xeon).", "r²SCAN+rVV10+SOC single point with band energies (8 atoms, 3×3×3 k-mesh, bands at 15 k-points): 2.1 min on 16 vCPUs (Intel Xeon).", "Together these used 17 vCPU-hours."]}}